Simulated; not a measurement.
{"formula": "Sc2Ti4O9", "space_group": "Cc", "property": "magnetic ground state among collinear orders", "method": {"name": "r²SCAN+U (U = 1.4 eV on Ti)", "program": "dft", "known_error": "On oxides and halides with a U in our tests, it told rightly whether a magnet has a net moment or is an antiferromagnet in 158 of 184, missed measured ordered moments by 0.3 μB on average, and gave an order to 10 of 11 that really have none. Its competing phases and elements may have used one too. Put on one zero, their energies agreed within 0.13 meV per atom in nine of ten, but about one magnetic run in fifty ended in another state."}, "notes": ["The moments are spins alone, and a site's is that within a sphere whose radius is about 0.4 of its atom's shortest bond.", "A label such as Ti2 counts that element's sites, in the structure's order.", "A U can give moments to a compound with one d electron that really has none, as it does the metal SrVO₃, and VO₂, whose ions really pair.", "With a U, an order of the d orbitals can distort a crystal far more than it really does."], "caution": "Some of these results are doubtful; see the notes after them.", "structure": {"cell": {"a": 9.053, "b": 5.235, "c": 14.09, "beta": 90.23}, "sites": [["Sc", "4a", 0, 0.0077, 0], ["Sc", "4a", 0.004, 0.0194, 0.2896], ["Ti", "4a", 0.174, 0.4944, 0.4586], ["Ti", "4a", 0.1755, 0.4867, 0.6618], ["Ti", "4a", 0.3366, 0.0157, 0.1276], ["Ti", "4a", 0.3434, 0.0079, 0.3306], ["O", "4a", 0.0013, 0.304, 0.8917], ["O", "4a", 0.0155, 0.3446, 0.5668], ["O", "4a", 0.1548, 0.1617, 0.3977], ["O", "4a", 0.1707, 0.2142, 0.0583], ["O", "4a", 0.1935, 0.1302, 0.7285], ["O", "4a", 0.3191, 0.3338, 0.5618], ["O", "4a", 0.3305, 0.3233, 0.2274], ["O", "4a", 0.3513, 0.342, 0.8951], ["O", "4a", 0.49, 0.1353, 0.7264]], "relaxed_in": "r²SCAN+U (U = 1.4 eV on Ti)", "starting_structure": "a calculated one from the Alexandria database"}, "values": {"magnetic_order": "antiferromagnetic", "kind_of_order_is_decided_in_this_method": true, "net_moment_μB_per_formula_unit": 0.0, "site_moments_μB": {"Ti2": [0.66, -0.66], "Ti3": [0.66, -0.66], "Ti1": [0.62, -0.62], "Ti4": [0.64, -0.64]}, "list_of_orders": [{"order": "the ground state's order (spins opposed in all of the Ti3–Ti4 pairs at 2.89 Å, all of the Ti1–Ti2 pairs at 2.89 Å, all of the Ti1–Ti4 pairs at 3.59 Å, all of the Ti1–Ti3 pairs at 3.80 Å, half of the Ti2–Ti4 pairs at 3.83 Å, all of the Ti1–Ti3 pairs at 3.86 Å, all of the Ti2–Ti4 pairs at 3.87 Å and none of the Ti1–Ti3 pairs at 3.88 Å)", "energy_meV_per_magnetic_atom": -2.2}, {"order": "spins opposed in none of the Ti3–Ti4 pairs at 2.89 Å, all of the Ti1–Ti2 pairs at 2.89 Å, none of the Ti1–Ti4 pairs at 3.59 Å, all of the Ti1–Ti3 pairs at 3.80 Å, none of the Ti2–Ti4 pairs at 3.83 Å, all of the Ti1–Ti3 pairs at 3.86 Å, none of the Ti2–Ti4 pairs at 3.87 Å and all of the Ti1–Ti3 pairs at 3.88 Å", "energy_meV_per_magnetic_atom": -1.8}, {"order": "spins opposed in all of the Ti3–Ti4 pairs at 2.89 Å, all of the Ti1–Ti2 pairs at 2.89 Å, none of the Ti1–Ti4 pairs at 3.59 Å, all of the Ti1–Ti3 pairs at 3.80 Å, half of the Ti2–Ti4 pairs at 3.83 Å, all of the Ti1–Ti3 pairs at 3.86 Å, all of the Ti2–Ti4 pairs at 3.87 Å and none of the Ti1–Ti3 pairs at 3.88 Å", "energy_meV_per_magnetic_atom": -1.6}, {"order": "parallel spins", "energy_meV_per_magnetic_atom": 0}]}, "ground_state": {"method": "r²SCAN+U", "program": "dft", "energy_above_hull_meV_per_atom": 24}, "notes_on_the_results": {"notes": ["By their coarse meshes of k-points, the list's energies can be several meV off.", "The crystal's relaxation began in space group P-3c1 with 30 atoms in the primitive cell, and didn't keep that symmetry.", "Spins are opposed in all of the Ti3–Ti4 pairs at 2.86 Å and in all of the Ti1–Ti2 pairs at 2.86 Å.", "This is the lowest state found from 66 collinear starts. The list's distances and energies, per Ti, are from rougher runs with fewer k-points, on the structure relaxed from parallel spins. With the two compared states relaxed and with the full k-points, this state lies 4.8 meV per Ti below parallel spins. The list leaves out further states, from −0.7 up.", "The electrons with a U may settle in several states, and this is the lowest that a search found in this cell. The orbitals with a U have less symmetry than the starting structure, and the atoms were free to follow. A run that starts from free atoms' orbitals, with high parallel spins, ends instead in a metal. That lies 31 meV per atom above the lowest state that a search of the orbitals finds, with both on a starting guess that a learned potential had relaxed and DFT hadn't."]}}